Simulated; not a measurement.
{"formula": "MgHgCd2S4", "space_group": "I-42m", "property": "piezoelectric response", "method": {"name": "r²SCAN+rVV10, from the Berry phases and stresses of strained cells, the Born charges and the vibrations at Γ, at 0 K, with the response to a field in r²SCAN", "program": "dft", "known_error": "In our tests of r²SCAN on three crystals like wurtzite, d₃₃ was 2 to 20% from the measured one, and a soft crystal's coefficients, or those whose electrons' and atoms' parts largely cancel, can be much further off."}, "notes": ["The coefficients are the independent ones of one domain, in Voigt's notation, with x along a and y in the plane of a and b. e is for a held strain, and d for a free crystal.", "The values leave out spin–orbit coupling.", "The remaining notes are on the crystal's structure and ground state.", "The gap in r²SCAN+rVV10 is typically 20 to 30% too narrow, by our tests."], "values": {"largest_longitudinal_e_C_per_m2": 0.46, "largest_longitudinal_d_pC_per_N": 9.3, "largest_shear_d_pC_per_N": 16.3, "size_of_hydrostatic_d_pC_per_N": 0.0, "largest_longitudinal_g_mV_m_per_N": 97.6, "largest_thickness_coupling_k2_percent": 2.5, "largest_shear_thickness_coupling_k2_percent": 6.9, "largest_clamped_film_e31f_C_per_m2": 0.45, "largest_harvesting_figure_GPa": 2.3, "e_C_per_m2": {"e14": 0.4, "e36": 0.41}, "d_pC_per_N": {"d14": 16.0, "d36": 16.3}, "elastic_constants_GPa": {"C11": 73.4, "C12": 56.2, "C13": 56.5, "C33": 74.7, "C44": 24.9, "C66": 24.8}}, "structure": {"cell": {"a": 5.8, "c": 11.644}, "sites": [["Mg", "2a", 0, 0, 0], ["Hg", "2b", 0, 0, 0.5], ["Cd", "4d", 0, 0.5, 0.25], ["S", "8i", 0.2409, 0.2409, 0.1227]], "relaxed_in": "r²SCAN+rVV10", "starting_structure": "a calculated one from the Alexandria database"}, "ground_state": {"method": "r²SCAN+rVV10", "program": "dft", "energy_above_hull_meV_per_atom": 29, "magnetic_order": "none"}, "notes_on_the_results": {"notes": ["The longitudinal e is largest in size along (x, y, z) = (0.58, 0.58, 0.58), at +0.46 C/m². Of that, −0.71 comes from the electrons with the atoms held, and +1.17 from the atoms' shifts.", "A plate's most nearly longitudinal thickness vibration has a coupling k² of up to 2.5%, with the plate's normal along (x, y, z) = (0.58, 0.58, 0.57). Along it, the static permittivity with the cell held is 10.0, and the stiffness against stretching is 95 GPa. A shear thickness vibration's k² is up to 6.9%, with the normal along the lattice's [110].", "In a film that its substrate holds in the plane, the transverse coefficient e₃₁,f, which is the charge on its faces for a stretch in the plane, is up to 0.45 C/m² in size, with the film's normal along (x, y, z) = (0.58, 0.58, 0.57). The harvesting figure e₃₁,f²/ε is up to 2.3 GPa, with the normal along (x, y, z) = (0.58, 0.58, 0.56), where the film's relative permittivity is 10.3.", "In size, the largest longitudinal d is 9.3 pC/N, along (x, y, z) = (0.58, 0.58, 0.58). The largest voltage coefficient g of a plate with electrodes on its faces, which is d over the free crystal's permittivity, both along its normal, is 97.6 mV m/N, along (x, y, z) = (0.58, 0.58, 0.57). The largest shear coefficient of any cut is 16.3 pC/N in size, with the field along c, and the shear in the plane normal to the field. The crystal isn't polar, so an equal pressure on all sides gives no polarisation."]}, "run_times": {"this_property": ["r²SCAN+rVV10 finite-difference Γ-point phonons with their ground state (8 atoms, 75 k-points): 82 s on 16 vCPUs (AMD EPYC).", "r²SCAN DFPT permittivity and Born charges with their ground state (8 atoms, 75 k-points, 192-point k-mesh for the field's response in a reduced basis): 3.5 min on 4 vCPUs (AMD EPYC).", "r²SCAN+rVV10 single point with Berry-phase polarisation, 5 runs (8 atoms, 6×6×6 k-mesh): 46 to 71 s each on 4 vCPUs (AMD EPYC), summing to 4.9 min.", "Together these used 55 vCPU-minutes."]}}